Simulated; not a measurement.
{"formula": "Y3Mg4Cu4", "space_group": "Immm", "property": "optical response and colour of a metal", "method": {"name": "r²SCAN", "program": "dft", "known_error": "In our tests on 21 metals, its reflectance near 633 nm missed the measured one by 4 percentage points in the median, but by 19 to 28 in copper, TiN and AuAl₂, and in an earlier test by 38 in VN."}, "notes": ["The spectrum is that of independent particles, without local fields or spin–orbit coupling. The free electrons' damping isn't calculated, but taken as 0.1 eV. The transitions between bands are smeared by 0.1 eV, and their lifetimes, which would smooth peaks and dips, are left out.", "A reflectance is a flat surface's at normal incidence, and the colour is that of its mirror reflection in daylight. They and ε are means over polarisations. The film is free-standing and has that mean ε, and the sunlight is AM1.5G. The sphere is far smaller than the wavelength, and a value for a range is a mean over photon energy.", "r²SCAN puts the filled d bands of Cu too high, so any transitions from them begin too low, in a true metal by some tenths of an eV.", "The lowest plasmon is taken as the first energy at which ε₁ rises through zero with an ε₂ under 2, or under 5 if that zero is sharp. The strongest peak of energy loss can lie far higher. Over 8 eV ε₁ often grazes zero, so the plasmon can be many eV wide, and another zero could have counted. Its energy hasn't been tested against measurement."], "structure": {"cell": {"a": 3.771, "b": 8.02, "c": 15.034}, "sites": [["Y", "2a", 0, 0, 0], ["Y", "4j", 0.5, 0, 0.3889], ["Mg", "8l", 0, 0.3125, 0.3276], ["Cu", "4h", 0, 0.1944, 0.5], ["Cu", "4i", 0, 0, 0.2428]], "relaxed_in": "r²SCAN", "starting_structure": "a guess, made by putting other elements into a known structure and scaling its cell"}, "values": {"unscreened_plasma_energy_of_free_electrons_eV": 4.14, "least_unscreened_plasma_energy_over_polarisations_eV": 3.67, "polarisation_of_plasmon_and_onset": "along a", "lowest_plasmon_eV": 12.05, "interband_onset_eV": null, "reflectance_percent": {"450 nm": 60, "550 nm": 67, "633 nm": 65, "650 nm": 64}, "permittivity_at_633_nm": {"ε1": -9.5, "ε2": 16}, "interband_ε2": {"0.5 eV": 95, "0.75 eV": 55, "1 eV": 36, "1.25 eV": 25, "1.5 eV": 18, "2 eV": 15, "3 eV": 5.4, "5 eV": 5.3}, "plasmonic_quality_−ε1/ε2_at_633_nm": 0.6, "colour_CIELAB": {"L*": 85, "a*": -3, "b*": 6, "C*": 7}, "sunlight_absorbed_by_an_opaque_piece_percent": 31, "daylight_through_a_10_nm_film_percent": 31, "width_of_hyperbolic_range_eV": 0.0, "absorption_of_a_small_sphere_in_water_um2_per_um3": {"400 to 700 nm": 28, "700 to 1350 nm": 4.8}, "mean_interband_ε2_from_800_to_2500_nm": 41}, "ground_state": {"method": "r²SCAN", "program": "dft", "energy_above_hull_meV_per_atom": 57, "magnetic_order": "none"}, "notes_on_the_results": {"notes": ["The free electrons' plasma energy is 4.14 eV (4.6 along a, 4.1 along b and 3.7 along c). The plasmon is given for light polarised along a, where the crystal conducts best. With the transitions between bands, the lowest plasmon lies at 12.05 eV, where that polarisation's ε₁ rises through zero and ε₂, with the free electrons' part, is 0.45.", "Up to 8 eV, the mean ε₂ of the transitions between bands has a local peak of 7.1 at 3.6 eV. For light polarised along a, the ε₂ of the transitions between bands is already over 1 at 0.3 eV, the lowest energy that is looked at, so no onset is given. A clear window, in which it stays under 1 just above the plasmon, is looked for only where the plasmon lies under 5 eV.", "At 633 nm, by axis, ε is −8.7 + 20i along a, −7.0 + 16i along b and −13 + 12i along c. Depending on the polarisation, it reflects 63% along a, 60% along b and 72% along c, a contrast of 12 points.", "The absorption of a small sphere of it in water has no strong, clear peak between 0.5 and 5 eV, but rises to 92 μm² per μm³ by 5 eV. The sphere's plasmon needs ε₁ near −3.5 and a small ε₂."]}, "run_times": {"this_property": ["r²SCAN single point with independent-particle optics (11 atoms, 288 k-points, 144-point k-mesh for the optics, 158 bands, k·p interpolation between the k-points): 2.3 min on 4 vCPUs (AMD EPYC)."]}}